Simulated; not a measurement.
{"formula": "C8H20BNaO4", "space_group": "P2_12_12", "property": "refractive index and optical absorption", "method": {"name": "r²SCAN+rVV10 by independent particles, moved to HSE06's gap, without excitons, local fields, phonons or spin–orbit coupling", "program": "dft", "known_error": "In our tests on 54 crystals with direct gaps over 1.2 eV, it missed the refractive index measured below the gap by 3% on average, while Abbe numbers were about a quarter too high, and absorption near the edge was often only half the measured."}, "notes": ["Local fields would lower the index and the absorption most for light polarised perpendicular to its chains.", "The onsets share the error of HSE06's gap. In our tests on 19 crystals other than halides to which it gave over 6 eV, HSE06 missed the measured gap, mostly an edge of absorption, by 0.65 eV on average, and was usually too narrow.", "The remaining notes are on the crystal's structure and ground state.", "The gap in r²SCAN+rVV10 is typically 20 to 30% too narrow, by our tests."], "values": {"refractive_index_at_long_wavelengths": 1.47, "electronic_permittivity": 2.15, "refractive_index_at_589_nm": 1.48, "refractive_index_at_589_nm_by_polarisation": {"along a": 1.48, "along b": 1.48, "along c": 1.47}, "birefringence_at_long_wavelengths": 0.005, "birefringence_at_589_nm": 0.005, "abbe_number": 72, "onset_of_direct_absorption_at_1_per_μm_eV": 6.79, "onset_above_band_gap_eV": 0.41, "onset_of_direct_absorption_at_10_per_μm_eV": 8.3, "direct_absorption_at_589_nm_per_μm": 0, "efficiency_of_an_ideal_solar_cell_0.5_μm_thick_by_direct_absorption_percent": 0.0}, "structure": {"cell": {"a": 7.314, "b": 14.923, "c": 5.731}, "sites": [["Na", "2a", 0, 0, 0.2377], ["H", "4c", 0.0425, 0.3021, 0.0833], ["H", "4c", 0.0773, 0.1865, 0.7308], ["H", "4c", 0.1181, 0.3743, 0.8584], ["H", "4c", 0.0826, 0.6292, 0.5438], ["H", "4c", 0.1166, 0.4533, 0.2463], ["H", "4c", 0.1252, 0.7376, 0.43], ["H", "4c", 0.2378, 0.1953, 0.341], ["H", "4c", 0.2301, 0.8724, 0.6429], ["H", "4c", 0.2683, 0.2927, 0.9747], ["H", "4c", 0.2537, 0.1163, 0.8349], ["B", "2a", 0, 0, 0.7371], ["C", "4c", 0.1596, 0.34, 0.0184], ["C", "4c", 0.1795, 0.1367, 0.6765], ["C", "4c", 0.1899, 0.6772, 0.4989], ["C", "4c", 0.227, 0.4069, 0.1969], ["O", "4c", 0.0923, 0.0617, 0.5759], ["O", "4c", 0.1251, 0.9549, 0.8992]], "relaxed_in": "r²SCAN+rVV10", "starting_structure": "a measured one from the Crystallography Open Database"}, "ground_state": {"method": "r²SCAN+rVV10", "program": "dft", "energy_above_hull_meV_per_atom": 108, "magnetic_order": "none"}, "notes_on_the_results": {"notes": ["Every transition is moved up by 1.21 eV, which makes the least direct gap 6.42 eV, as in HSE06. The band gap in HSE06 is 6.39 eV, and without phonons nothing is absorbed between the two.", "The transition across r²SCAN+rVV10's least direct gap, at Γ, is weak: its Kane energy 2|p|²/m is 0.01 eV, as a mean over polarisations (0.00 along a, 0.00 along b and 0.04 along c). No transition at that point up to 3.0 eV higher has a mean Kane energy of 1 eV.", "Direct absorption that is under 1 per μm, but can still matter in a thick piece, begins at the least direct gap of 6.42 eV.", "Some polarisation reaches 1 per μm at 6.67 eV, and at 6.93 eV all of them do, a spread of 0.26 eV. By axis, it is first reached at 6.67 eV along a, 6.82 eV along b and 6.93 eV along c.", "Up to 13 eV, the mean ε₂, smoothed, has a peak of 2.2 at 12.3 eV.", "The remaining notes are on the crystal's structure and ground state.", "Its volume ends 7% smaller than in the measured structure from which it began. The calculation leaves out thermal and zero-point expansion."]}, "run_times": {"this_property": ["HSE06 single point with band energies (68 atoms, 8 k-points, bands at 4 k-points): 42 s on 16 vCPUs (AMD EPYC).", "r²SCAN+rVV10 single point with independent-particle optics, 2 runs (68 atoms, 24 k-points): 37 s (1 k-point for the optics, 107 empty bands) and 4.2 min (157 empty bands) on 16 vCPUs (AMD EPYC).", "Together these used 89 vCPU-minutes."]}}